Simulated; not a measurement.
{"formula": "C9H8ClCoN3O3", "space_group": "Cc", "property": "band gap and magnetic moments under pressure", "method": {"name": "r²SCAN+rVV10, from cells of slightly less and more volume with the shape and atoms relaxed, at 0 K", "program": "dft", "known_error": "In our tests of r²SCAN on nine mostly stiff crystals without moments, the gap's dE/d ln V was on average 1.0 eV from the measured one and its dE/dP 7 meV per GPa, though a soft crystal's error per GPa can be many times that, and those tests say nothing of a magnet's slopes."}, "notes": ["The remaining notes are on the crystal's structure and ground state.", "Without a U, the gap in r²SCAN+rVV10 of a compound with moments on an open d shell can be several times too narrow.", "r²SCAN+rVV10 can choose the wrong magnetic order, or give one to a crystal that really has none."], "caution": "Some of these results are doubtful; see the notes after them.", "values": {"gap_slope_with_pressure_meV_per_GPa": -14.7, "gap_slope_with_log_volume_eV": 0.24, "least_direct_gap_slope_with_log_volume_eV": 0.22, "log_moment_slope_with_log_volume": -0.04, "hydrostatic_bulk_modulus_GPa": 16.5}, "structure": {"cell": {"a": 8.592, "b": 19.261, "c": 6.638, "beta": 97.97}, "sites": [["Co", "4a", -0.0015, 0.2045, 0.0092], ["C", "4a", 0.0356, 0.4174, 0.1281], ["C", "4a", 0.0395, 0.0456, 0.9875], ["C", "4a", 0.0685, 0.3466, 0.1296], ["C", "4a", 0.1201, 0.0169, 0.4918], ["C", "4a", 0.205, 0.3065, 0.2238], ["C", "4a", 0.268, 0.1088, 0.0041], ["C", "4a", 0.2839, 0.0155, 0.5094], ["C", "4a", 0.3577, 0.0493, 0.0157], ["C", "4a", 0.3815, 0.0772, 0.5337], ["O", "4a", 0.0946, 0.2294, 0.739], ["O", "4a", 0.2002, 0.2417, 0.1903], ["O", "4a", 0.3113, 0.3387, 0.3346], ["N", "4a", 0.111, 0.1075, 0.9944], ["N", "4a", 0.3331, 0.1428, 0.4825], ["N", "4a", 0.4456, 0.1893, 0.5376], ["H", "4a", 0.0551, 0.0653, 0.4863], ["H", "4a", 0.0342, 0.2218, 0.6052], ["H", "4a", 0.1111, 0.4584, 0.1946], ["H", "4a", 0.1731, 0.2656, 0.7331], ["H", "4a", 0.232, 0.1598, 0.3988], ["H", "4a", 0.3218, 0.1597, 0.0062], ["H", "4a", 0.4127, 0.4528, 0.4798], ["H", "4a", 0.4841, 0.0536, 0.0279], ["Cl", "4a", 0.3958, 0.3261, 0.8208]], "relaxed_in": "r²SCAN+rVV10", "starting_structure": "a measured one from the Crystallography Open Database"}, "ground_state": {"method": "r²SCAN+rVV10", "program": "dft", "energy_above_hull_meV_per_atom": 202, "band_gap_eV": 1.58, "magnetic_order": "ferromagnetic", "kind_of_order_is_decided_in_this_method": false}, "notes_on_the_results": {"notes": ["With 2% less and more volume (steps of 0.02 in ln V), and the shape and atoms relaxed, in the same magnetic order, the pressure changes by +0.35 and −0.31 GPa, which is a bulk modulus of 16.5 GPa. Each 1% of volume changes a by 0.46%, b by 0.07% and c by 0.61%, and the angles too.", "The r²SCAN+rVV10 gap changes by −5 meV when squeezed and by +5 meV when stretched, so dE/d ln V is 0.24 eV and dE/dP is −14.7 meV per GPa.", "The least direct gap changes by −5 meV when squeezed and by +4 meV when stretched, so its dE/d ln V is 0.22 eV and its dE/dP is −13.1 meV per GPa.", "The integral of the spin density's size, which is 0.13 μB per atom, changes by +0.06% when squeezed and by −0.08% when stretched, so d ln m/d ln V is −0.04. The net moment doesn't change.", "A slope of under 1 eV in the volume is within the method's error, so even its sign is unsure.", "The remaining notes are on the crystal's structure and ground state.", "The magnetic order is undecided, since the lowest states are too close to rank with confidence.", "The gap depends on the order: in r²SCAN+rVV10 and on the same k-points, another state, with opposed spins and no net moment, has a gap that is 0.07 eV wider."]}, "run_times": {"this_property": ["r²SCAN+rVV10 relaxation in a fixed cell, 9 runs (50 atoms, 80 k-points, spin-polarised): from 2.2 min (6 steps) to 8.9 min (9 steps) on 16 vCPUs, summing to 38 min.", "r²SCAN+rVV10 single point with band energies, 3 runs (50 atoms, 80 k-points, bands at 54 k-points, spin-polarised): 82 to 95 s each on 16 vCPUs (AMD EPYC), summing to 4.5 min.", "Together these used 11 vCPU-hours."]}}